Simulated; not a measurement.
{"formula": "CuBr3", "space_group": "P-1", "property": "optical response and colour of a metal", "method": {"name": "r²SCAN+rVV10", "program": "dft", "known_error": "In our tests on 21 metals, its reflectance near 633 nm missed the measured one by 4 percentage points in the median, but by 19 to 28 in copper, TiN and AuAl₂, and in an earlier test by 38 in VN."}, "notes": ["The spectrum is that of independent particles, without local fields or spin–orbit coupling. The free electrons' damping isn't calculated, but taken as 0.1 eV. The transitions between bands are smeared by 0.1 eV, and their lifetimes, which would smooth peaks and dips, are left out.", "A reflectance is a flat surface's at normal incidence, and the colour is that of its mirror reflection in daylight. They and ε are means over polarisations. The film is free-standing and has that mean ε, and the sunlight is AM1.5G. The sphere is far smaller than the wavelength, and a value for a range is a mean over photon energy. The dip is the lowest clear local minimum from 390 to 750 nm, and its place is only rough.", "r²SCAN+rVV10 puts the filled d bands of Cu too high, so any transitions from them begin too low, in a true metal by some tenths of an eV. Local fields would change ε most for light polarised perpendicular to its layers."], "caution": "The crystal's structure or ground state is in some doubt; see the notes after the results.", "values": {"unscreened_plasma_energy_of_free_electrons_eV": null, "polarisation_of_plasmon_and_onset": "none, as they are those of the mean ε", "lowest_plasmon_eV": null, "interband_onset_eV": null, "reflectance_percent": {"450 nm": 34, "550 nm": 29, "633 nm": 34, "650 nm": 35}, "permittivity_at_633_nm": {"ε1": -1.9, "ε2": 7.9}, "dip_in_reflectance": {"wavelength_nm": 540, "reflectance_percent": 29}, "interband_ε2": {"0.5 eV": 54, "0.75 eV": 16, "1 eV": 10, "1.25 eV": 7.8, "1.5 eV": 7.7, "2 eV": 7.0, "3 eV": 2.7, "5 eV": 0.46}, "plasmonic_quality_−ε1/ε2_at_633_nm": 0.24, "colour_CIELAB": {"L*": 62, "a*": 6, "b*": -4, "C*": 7}, "sunlight_absorbed_by_an_opaque_piece_percent": 66, "daylight_through_a_10_nm_film_percent": 60, "width_of_hyperbolic_range_eV": 0.51, "absorption_of_a_small_sphere_in_water_um2_per_um3": {"400 to 700 nm": 21, "700 to 1350 nm": 7.6}, "mean_interband_ε2_from_800_to_2500_nm": 16}, "structure": {"cell": {"a": 5.94, "b": 6.365, "c": 6.3, "alpha": 111.89, "beta": 84.87, "gamma": 105.58}, "sites": [["Cu", "2i", 0.0248, 0.3264, 0.1517], ["Br", "2i", 0.208, 0.9785, 0.754], ["Br", "2i", 0.2583, 0.6625, 0.0882], ["Br", "2i", 0.2857, 0.349, 0.4193]], "relaxed_in": "r²SCAN+rVV10", "starting_structure": "a calculated one from the Alexandria database"}, "ground_state": {"method": "r²SCAN+rVV10", "program": "dft", "energy_above_hull_meV_per_atom": 62, "magnetic_order": "none"}, "notes_on_the_results": {"notes": ["In this method it is a semimetal, whose few free carriers depend on how the Fermi level is smeared. Their plasma energy comes out about 0.9 eV (1.3 at 33° from c, 1.0 at 52° from a and 0.1 at 58° from a), which is too rough to count as a value, and the plasmon gets none either.", "Up to 8 eV, the mean ε₂ of the transitions between bands has local peaks of 54 at 0.5 eV, 11 at 1.8 eV and 5.1 at 7.2 eV. It is already over 1 at 0.3 eV, the lowest energy that is looked at, so no onset is given. But it falls under 1 higher up. Counting only energies below 5 eV, it stays there longest from 4.23 eV, and that stretch ends at 6.28 eV.", "At 633 nm, by axis, ε is −9.1 + 18i at 39° from a, 0.04 + 4.9i at 30° from c and 3.3 + 0.20i at 56° from a. Depending on the polarisation, the reflectance runs from 8 to 64%, a contrast of 55 points by the unrounded values.", "Between 0.5 and 5 eV, a small sphere of it in water absorbs with its most prominent peak at 3.28 eV, where its cross-section for each volume is 59 μm² per μm³ and ε is −3.4 + 2.5i for the polarisation that absorbs most. The sphere's plasmon needs ε₁ near −3.5 and a small ε₂.", "From 2.95 eV to 3.46 eV the crystal is hyperbolic: ε₁ is negative for one polarisation and positive for another, and in both larger in size than ε₂. The loss matters least at 3.16 eV, where ε is −4.8 + 3.0i at 33° from a and 3.6 + 0.08i at 57° from a. Its lower end is set by the negative ε₁, and just beyond it ε is −6.3 + 6.3i at 33° from a. Its upper end is set by the negative ε₁, and just beyond it ε is −2.5 + 2.5i at 35° from a.", "The remaining notes are on the crystal's structure and ground state.", "Another structure of this formula, one from Alexandria in space group P-1 too but with its atoms arranged differently, lies 15 meV per atom below the crystal.", "The ground state's bands, in r²SCAN+rVV10, touch or overlap only slightly, and that functional can close a real gap."]}, "run_times": {"this_property": ["r²SCAN+rVV10 single point with independent-particle optics (8 atoms, 280 k-points, 100 bands, k·p interpolation between the k-points): 44 s on 16 vCPUs (Intel Xeon)."]}}